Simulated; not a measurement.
{"formula": "YCuMgTe3", "space_group": "P2_1/m", "property": "Bader charges", "method": {"name": "r²SCAN+rVV10, with Bader's analysis of the density", "program": "our DFT code", "known_error": "In our tests on over 100 crystals, our DFT code's and VASP's mean charges of an element differed by 0.01 e in the median, and by about 0.3 e at most, in perchlorates, where our DFT code's match a calculation with all the electrons."}, "notes": ["Sites are numbered by element in the order of the structure's list, and are given only where an element's atoms differ by 0.05 e or more.", "A Bader charge is not an oxidation state: in a salt it's usually smaller, and in an alloy it also counts how the atoms share the space.", "Our own script averages the atoms' charges, and gives any maximum of the density on a bond between two like atoms of a non-metal or metalloid to those atoms.", "The values leave out spin–orbit coupling.", "The remaining notes are on the crystal's structure and ground state.", "r²SCAN+rVV10 puts Cu's and Ag's filled d levels too high, so such a compound's gap is typically 0.6 to 1.1 eV too narrow, and can close."], "values": {"mean_charges_e": {"Y": 1.83, "Cu": 0.07, "Mg": 1.65, "Te": -1.18}, "charges_of_unlike_sites_e": {"Te1": -1.22, "Te2": -1.44, "Te3": -0.89}, "mean_basin_volumes_Å3": {"Y": 16.7, "Cu": 14.2, "Mg": 6.6, "Te": 40.5}}, "structure": {"cell": {"a": 8.207, "b": 4.079, "c": 9.642, "beta": 100.1}, "sites": [["Y", "2e", 0.1862, 0.25, 0.2743], ["Cu", "2e", 0.063, 0.25, 0.5702], ["Mg", "2e", 0.6619, 0.25, 0.1592], ["Te", "2e", 0.0822, 0.25, 0.8454], ["Te", "2e", 0.5947, 0.25, 0.8518], ["Te", "2e", 0.7399, 0.25, 0.4745]], "relaxed_in": "r²SCAN+rVV10", "starting_structure": "a calculated one from the Alexandria database"}, "ground_state": {"method": "r²SCAN+rVV10", "program": "our DFT code", "energy_above_hull_meV_per_atom": 28, "magnetic_order": "none"}, "run_times": {"this_property": ["Our DFT code, r²SCAN+rVV10 single point with Bader charges (12 atoms, 120 k-points): 22 s on 16 vCPUs (AMD EPYC)."]}}